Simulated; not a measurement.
{"formula": "Tl3CoCl5", "space_group": "I4/mcm", "property": "band gap", "method": {"name": "HSE06, without phonons or spin–orbit coupling, but for the values that name the coupling", "program": "dft", "known_error": "In our tests on 44 magnetic insulators of 3d metals, HSE06 missed the measured gap, mostly an edge of absorption, by 0.7 eV on average, and was usually too wide."}, "notes": ["Excitations within a partly filled d shell can absorb light far below this gap.", "That is with the moments along c, and is only an estimate, since a magnet's band edges may be other states in the two methods.", "Coordinates of k are in the reciprocal axes of the conventional cell.", "The remaining notes are on the crystal's structure and ground state.", "r²SCAN+U+rVV10 can choose the wrong magnetic order, or give one to a crystal that really has none."], "structure": {"cell": {"a": 8.222, "c": 14.502}, "sites": [["Tl", "4a", 0, 0, 0.25], ["Tl", "8h", 0.1559, 0.6559, 0], ["Co", "4b", 0, 0.5, 0.25], ["Cl", "4c", 0, 0, 0], ["Cl", "16l", 0.1548, 0.6548, 0.3453]], "relaxed_in": "r²SCAN+U+rVV10 (U = 2.3 eV on Co)", "starting_structure": "a measured one from the Crystallography Open Database"}, "values": {"band_gap_eV": 3.56, "gap_type": "indirect", "valence_top_at": "zone-boundary point k = (0, 0, 1)", "conduction_bottom_at": "Γ", "least_direct_gap_eV": 3.6, "least_direct_gap_at": "Γ", "band_gap_with_spin_orbit_eV": 3.5, "sizes_of_the_largest_moments_within_atomic_spheres_μB": {"Co": 2.58}}, "ground_state": {"method": "r²SCAN+U+rVV10", "program": "dft", "energy_above_hull_meV_per_atom": 3, "band_gap_eV": 2.79, "band_gap_with_spin_orbit_eV": 2.73, "magnetic_order": "antiferromagnetic"}, "notes_on_the_results": {"notes": ["The gap with spin–orbit coupling is HSE06's, less the 0.06 eV that the coupling takes from the gap in r²SCAN+U+rVV10 on this structure."]}, "run_times": {"this_property": ["HSE06 single point with band energies (18 atoms, 16 k-points, bands at 2 k-points, spin-polarised): 70 s on 16 vCPUs (AMD EPYC)."]}}